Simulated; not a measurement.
{"formula": "SnN2", "space_group": "Pa-3", "property": "relaxed structure and formation energy", "method": {"name": "r²SCAN", "program": "dft", "known_error": "On compounds other than oxides and halides in our tests, it missed measured formation enthalpies by 0.06 eV per atom and volumes by 1.6% on average. Its competing phases and elements may have used any of our builds. Put on one zero, their energies agreed within 0.13 meV per atom in nine of ten, but about one magnetic run in fifty ended in another state."}, "notes": ["A learned potential took the relaxation's first steps, and DFT finished it. No distortion of lower symmetry was looked for, except any that an order of spins or orbitals brings, so the crystal may be unstable against one.", "The values with spin–orbit coupling rest on a further run, with no atom moved. All the others leave it out.", "The hull is built from a list of measured and predicted phases of these elements, in the same method. Most of those were relaxed by a learned potential and then loosely by DFT, which in a few left the potential's cell as it was.", "The formation energy is relative to grey Sn and N₂ molecules.", "Our list of phases has no other structure of this formula, so none was compared.", "The gap in r²SCAN is typically 20 to 30% too narrow, by our tests."], "values": {"formation_energy_eV_per_atom": 0.347, "energy_above_hull_meV_per_atom": 358, "cohesive_energy_eV_per_atom": 3.93, "band_gap_eV": 1.59, "gap_is_direct": false, "least_direct_gap_eV": 1.83, "density_g_per_cm3": 7.4, "volume_Å3_per_atom": 10.97, "magnetic_order": "none", "formation_energy_with_spin_orbit_eV_per_atom": 0.353, "band_gap_with_spin_orbit_eV": 1.59, "least_direct_gap_with_spin_orbit_eV": 1.83, "dimensions_of_bonding": 3, "is_polar": false, "nearest_neighbours_Å": {"N–N": 1.48, "Sn–N": 2.2}, "neighbours": {"Sn": "6 N at 2.20 Å [SnN₆ octahedron]", "N": "1 N at 1.48 Å and 3 Sn at 2.20 Å"}, "shortest_distances_of_other_pairs_Å": {"Sn–Sn": 3.6}, "lowest_mixture_of_other_formulas": [{"formula": "N2", "space_group": "Pa-3", "share_of_atoms": 0.667, "formation_energy_eV_per_atom": -0.016, "structure_is_from": "the Materials Project"}, {"formula": "Sn", "share_of_atoms": 0.333}], "energy_above_that_mixture_meV_per_atom": 358}, "structure": {"cell": {"a": 5.087}, "sites": [["Sn", "4a", 0, 0, 0], ["N", "8c", 0.4159, 0.4159, 0.4159]], "relaxed_in": "r²SCAN", "before_relaxation": {"source": "a calculated one from the Open Quantum Materials Database", "space_group": "Pa-3", "cell": {"a": 5.106}, "sites": [["Sn", "4a", 0, 0, 0], ["N", "8c", 0.4169, 0.4169, 0.4169]]}}, "notes_on_the_results": {"notes": ["Through its 6 N, Sn shares corners with 12 Sn (Sn–N–Sn 110°).", "No moments survive from a start with parallel spins.", "The band gap is indirect, from Γ to a point near k = (0.19, 0.19, 0.19). The least direct gap lies at a point near k = (0.17, 0, 0). Here k is in the reciprocal axes of the conventional cell."]}, "run_times": {"relaxation_and_ground_state": ["r²SCAN single point, 3 runs (12 atoms): from 4 s (54 k-points) to 7 s (432 k-points) on 4 vCPUs, summing to 16 s.", "r²SCAN relaxation (12 atoms, 5×5×5 k-mesh, 5 steps): 5 s on 4 vCPUs (Intel Xeon Gold 6455B).", "r²SCAN single point with band energies, 2 runs (12 atoms, 5×5×5 k-mesh): 4 s (bands at 16 k-points) and 5 s (bands at 36 k-points) on 4 vCPUs (AMD EPYC 9R45).", "r²SCAN+SOC single point with band energies, 2 runs (12 atoms, 54 k-points, bands at 10 k-points): 8 to 29 s each on 4 vCPUs (AMD EPYC).", "Together these used 4.5 vCPU-minutes."]}}